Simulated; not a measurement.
{"formula": "Ca8Mg2Sn", "space_group": "Immm", "property": "plasma frequency and Fermi velocity", "method": {"name": "r²SCAN", "program": "The DFT code and BoltzTraP2 26.3.1", "known_error": "In our tests on 28 metals, its plasma frequencies missed the measured ones by 13% in the median and were mostly too high, most of all in the magnets Fe and FeSn, at 1.7 and 2.6 times the measured."}, "notes": ["BoltzTraP2 interpolated the bands from 1734 irreducible k-points. The sums over the Fermi surface are at 300 K, without spin–orbit coupling. The plasma frequency is Drude's, unscreened. All electrons are taken to have one mean free path λ, which isn't calculated. Correlations that make electrons heavier are left out."], "caution": "The crystal's structure or ground state is in some doubt; see the notes after the results.", "structure": {"cell": {"a": 5.687, "b": 7.969, "c": 17.384}, "sites": [["Ca", "4g", 0, 0.2606, 0], ["Ca", "4i", 0, 0, 0.1812], ["Ca", "8l", 0, 0.2366, 0.3582], ["Mg", "4j", 0.5, 0, 0.3169], ["Sn", "2b", 0, 0.5, 0.5]], "relaxed_in": "r²SCAN", "starting_structure": "a calculated one from the Alexandria database"}, "values": {"plasma_frequency_eV": 2.38, "rms_fermi_velocity_1e5_m_per_s": 3.44, "resistivity_times_mean_free_path_1e-16_ohm_m2": 31.9, "lowest_plasma_frequency_eV": 2.0, "highest_plasma_frequency_eV": 2.74, "resistivity_times_mean_free_path_along_best_axis_1e-16_ohm_m2": 23.9, "resistivity_times_mean_free_path_along_worst_axis_1e-16_ohm_m2": 43.4}, "ground_state": {"method": "r²SCAN", "program": "dft", "energy_above_hull_meV_per_atom": 94, "magnetic_order": "none"}, "notes_on_the_results": {"notes": ["The plasma frequency is 2.74 eV along a, 2.34 along b and 2.00 along c, with a root mean square of 2.38. On their own k-mesh, these sums have 0.66 states per eV and atom at the Fermi level.", "The resistivity times λ is 23.9 × 10⁻¹⁶ Ω m² along a, 34.2 along b and 43.4 along c, with a harmonic mean of 31.9.", "The remaining notes are on the crystal's structure and ground state.", "The crystal's relaxation moved far from the starting structure."]}, "run_times": {"this_property": ["r²SCAN single point with band energies, 9 runs (11 atoms, 135 k-points): from 10 s (bands at 42 k-points) to 84 s (bands at 1,734 k-points) on 16 vCPUs (AMD EPYC), summing to 4.5 min.", "BoltzTraP2, band interpolation and Boltzmann transport, 5 runs (11 atoms, 9 bands): from 2 s (42 irreducible k-points) to 17 s (1,734 irreducible k-points) on 4 vCPUs (Intel Xeon), summing to 30 s.", "Together these used 73 vCPU-minutes."]}}